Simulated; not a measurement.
{"formula": "AuAlS2", "space_group": "Pccm", "property": "Bader charges", "method": {"name": "r²SCAN+rVV10, with Bader's analysis of the density", "program": "our DFT code", "known_error": "In our tests on over 100 crystals, our DFT code's and VASP's mean charges of an element differed by 0.01 e in the median, and by about 0.3 e at most, in perchlorates, where our DFT code's match a calculation with all the electrons."}, "notes": ["A Bader charge is not an oxidation state: in a salt it's usually smaller, and in an alloy it also counts how the atoms share the space.", "Our own script averages the atoms' charges, and gives any maximum of the density on a bond between two like atoms of a non-metal or metalloid to those atoms.", "The values leave out spin–orbit coupling.", "The remaining notes are on the crystal's structure and ground state.", "The gap in r²SCAN+rVV10 is typically 20 to 30% too narrow, by our tests.", "With spin–orbit coupling a gap in r²SCAN+rVV10 is usually too narrow, so it needn't be nearer the real one than the gap without."], "caution": "The crystal's structure or ground state is in some doubt; see the notes after the results.", "structure": {"cell": {"a": 4.531, "b": 6.5, "c": 5.992}, "sites": [["Au", "2a", 0, 0, 0], ["Al", "2g", 0, 0.5, 0.25], ["S", "4q", 0.2613, 0.3074, 0]], "relaxed_in": "r²SCAN+rVV10", "starting_structure": "a calculated one from the Alexandria database"}, "values": {"mean_charges_e": {"Au": 0.15, "Al": 2.33, "S": -1.24}, "mean_basin_volumes_Å3": {"Au": 26.4, "Al": 5.3, "S": 28.3}}, "ground_state": {"method": "r²SCAN+rVV10", "program": "our DFT code", "energy_above_hull_meV_per_atom": 65, "magnetic_order": "none"}, "notes_on_the_results": {"notes": ["The remaining notes are on the crystal's structure and ground state.", "The crystal's relaxation moved far from the starting structure.", "The crystal lies 65 meV per atom above another structure of this formula, one from OQMD in space group R-3m."]}, "run_times": {"this_property": ["Our DFT code, r²SCAN+rVV10 single point with Bader charges (8 atoms, 240 k-points): 17 s on 4 vCPUs (AMD EPYC)."]}}